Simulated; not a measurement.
{"formula": "Pt3Ag2", "space_group": "I4/mmm", "property": "optical response and colour of a metal", "method": {"name": "r²SCAN", "program": "dft", "known_error": "In our tests on 21 metals, its reflectance near 633 nm missed the measured one by 4 percentage points in the median, but by 19 to 28 in copper, TiN and AuAl₂, and in an earlier test by 38 in VN."}, "notes": ["The spectrum is that of independent particles, without local fields or spin–orbit coupling. The free electrons' damping isn't calculated, but taken as 0.1 eV. The transitions between bands are smeared by 0.1 eV, and their lifetimes, which would smooth peaks and dips, are left out.", "A reflectance is a flat surface's at normal incidence, and the colour is that of its mirror reflection in daylight. They and ε are means over polarisations. The film is free-standing and has that mean ε, and the sunlight is AM1.5G. The sphere is far smaller than the wavelength, and a value for a range is a mean over photon energy.", "r²SCAN puts the filled d bands of Ag too high, so any transitions from them begin too low, in a true metal by some tenths of an eV. These are the figures of the magnetic order that is given, and can change much with that order. The plasma energy and colour can be far off if the moments are false.", "The lowest plasmon is taken as the first energy at which ε₁ rises through zero with an ε₂ under 2, or under 5 if that zero is sharp. The strongest peak of energy loss can lie far higher. Over 8 eV ε₁ often grazes zero, so the plasmon can be many eV wide, and another zero could have counted. Its energy hasn't been tested against measurement."], "caution": "The crystal's structure or ground state is in some doubt; see the notes after the results.", "values": {"unscreened_plasma_energy_of_free_electrons_eV": 5.97, "least_unscreened_plasma_energy_over_polarisations_eV": 3.99, "polarisation_of_plasmon_and_onset": "across c", "lowest_plasmon_eV": 23.4, "interband_onset_eV": null, "reflectance_percent": {"450 nm": 61, "550 nm": 69, "633 nm": 70, "650 nm": 71}, "permittivity_at_633_nm": {"ε1": -14, "ε2": 19}, "interband_ε2": {"0.5 eV": 75, "0.75 eV": 50, "1 eV": 37, "1.25 eV": 33, "1.5 eV": 31, "2 eV": 19, "3 eV": 10, "5 eV": 4.4}, "plasmonic_quality_−ε1/ε2_at_633_nm": 0.75, "colour_CIELAB": {"L*": 86, "a*": -1, "b*": 6, "C*": 6}, "sunlight_absorbed_by_an_opaque_piece_percent": 28, "daylight_through_a_10_nm_film_percent": 23, "width_of_hyperbolic_range_eV": 0.0, "absorption_of_a_small_sphere_in_water_um2_per_um3": {"400 to 700 nm": 16, "700 to 1350 nm": 3.3}, "mean_interband_ε2_from_800_to_2500_nm": 42}, "structure": {"cell": {"a": 2.783, "c": 20.616}, "sites": [["Pt", "2a", 0, 0, 0], ["Pt", "4e", 0, 0, 0.404], ["Ag", "4e", 0, 0, 0.1975]], "relaxed_in": "r²SCAN", "starting_structure": "a calculated one from the Alexandria database"}, "ground_state": {"method": "r²SCAN", "program": "dft", "energy_above_hull_meV_per_atom": 56, "magnetic_order": "antiferromagnetic", "kind_of_order_is_decided_in_this_method": false}, "notes_on_the_results": {"notes": ["The free electrons' plasma energy is 5.97 eV (6.7 across c and 4.0 along c). The plasmon is given for light polarised across c, where the crystal conducts best. That polarisation's ε₁ first rises through zero at 5.70 eV, but with an ε₂ of 3.9 that is too damped to count as a plasmon. With such a loss a zero counts only if its width is under a fifth of its energy, and this one's width is 3.66 eV. The lowest zero that is sharp, or has little loss, is the plasmon at 23.40 eV.", "For light polarised across c, the ε₂ of the transitions between bands is already over 1 at 0.3 eV, the lowest energy that is looked at, so no onset is given. A clear window, in which it stays under 1 just above the plasmon, is looked for only where the plasmon lies under 5 eV.", "At 633 nm, depending on the polarisation, it reflects 72% across c and 67% along c, a contrast of 5 points.", "Between 0.5 and 5 eV, a small sphere of it in water absorbs with its most prominent peak at 4.80 eV, where its cross-section for each volume is 101 μm² per μm³ and ε is −1.8 + 4.4i for the polarisation that absorbs most. The sphere's plasmon needs ε₁ near −3.5 and a small ε₂.", "From 6.63 eV to 7.38 eV, ε₁ is negative for one polarisation and positive for another, and that is the widest of several such stretches. But to count as hyperbolic it has to be larger in size than ε₂ in both, and no such range is 0.05 eV wide. Within that stretch it comes nearest at 7.08 eV, where ε is −0.16 + 4.0i across c and 0.49 + 3.4i along c.", "The remaining notes are on the crystal's structure and ground state.", "Another structure of this formula, one from Alexandria in space group R-3m, lies 34 meV per atom below the crystal.", "The magnetic order is undecided, since the lowest states are too close to rank with confidence. DFT often gives a metal weak moments that the real one lacks, so this one's may not be real.", "The moments vanish in a run with spin–orbit coupling, so the magnetic order that is given may exist only without it."]}, "run_times": {"this_property": ["r²SCAN single point with independent-particle optics (10 atoms, 800 k-points, 176 bands, k·p interpolation between the k-points, spin-polarised): 3.0 min on 16 vCPUs (Intel Xeon)."]}}